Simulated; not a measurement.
{"formula": "Ce4ON3", "space_group": "Cmmm", "property": "magnetic ground state among collinear orders", "method": {"name": "r²SCAN", "program": "dft", "known_error": "On compounds of Ce, Yb and the actinides in our tests, it told rightly whether a magnet has a net moment or is an antiferromagnet in 29 of 41, and gave moments to 30 of 43 that have no magnetic order. Its competing phases and elements may have used any of our builds. Put on one zero, their energies agreed within 0.13 meV per atom in nine of ten, but about one magnetic run in fifty ended in another state."}, "notes": ["The moments are spins alone, and a site's is that within a sphere whose radius is about 0.4 of its atom's shortest bond.", "A label such as Ce1 counts that element's sites, in the structure's order.", "r²SCAN leaves the 4f electron of trivalent Ce at the Fermi level, which can make an insulator a metal. A partly filled 4f shell has several states in r²SCAN, and a calculation can end in one that is up to 0.1 eV per atom above the lowest.", "r²SCAN can give a metal moments that are too large, or that the real one lacks, and can choose the wrong order.", "The moment on Ce is the spin alone, without the orbital moment, which opposes the spin and is usually larger."], "caution": "Some of these results are doubtful; see the notes after them.", "values": {"magnetic_order": "antiferromagnetic", "kind_of_order_is_decided_in_this_method": true, "net_moment_μB_per_formula_unit": 0.0, "site_moments_μB": {"Ce1": [0.67, -0.67], "Ce2": [0.6, -0.6], "N2": [0.03, -0.03]}, "list_of_orders": [{"order": "spins opposed in none of the Ce1–Ce1 pairs at 3.54 Å, all of the Ce1–Ce2 pairs at 3.56 Å, none of the Ce2–Ce2 pairs at 3.59 Å, none of the Ce1–Ce1 pairs at 5.04 Å, none of the Ce2–Ce2 pairs at 5.04 Å and none of the Ce1–Ce1 pairs at 5.07 Å", "energy_meV_per_magnetic_atom": -5.6}, {"order": "the ground state's order (spins opposed in all of the Ce1–Ce1 pairs at 3.54 Å, half of the Ce1–Ce2 pairs at 3.56 Å, all of the Ce2–Ce2 pairs at 3.59 Å, none of the Ce1–Ce1 pairs at 5.04 Å, none of the Ce2–Ce2 pairs at 5.04 Å and none of the Ce1–Ce1 pairs at 5.07 Å)", "energy_meV_per_magnetic_atom": -3.7}, {"order": "parallel spins", "energy_meV_per_magnetic_atom": 0}, {"order": "spins opposed in all of the Ce1–Ce1 pairs at 3.54 Å, half of the Ce1–Ce2 pairs at 3.56 Å, half of the Ce2–Ce2 pairs at 3.59 Å, all of the Ce1–Ce1 pairs at 5.04 Å, all of the Ce2–Ce2 pairs at 5.04 Å and all of the Ce1–Ce1 pairs at 5.07 Å", "energy_meV_per_magnetic_atom": 15.1}]}, "structure": {"cell": {"a": 7.179, "b": 10.13, "c": 3.59}, "sites": [["Ce", "4g", 0.2468, 0, 0], ["Ce", "4j", 0, 0.2486, 0.5], ["O", "2c", 0.5, 0, 0.5], ["N", "2d", 0, 0, 0.5], ["N", "4e", 0.25, 0.25, 0]], "relaxed_in": "r²SCAN", "starting_structure": "a calculated one from the Alexandria database"}, "ground_state": {"method": "r²SCAN", "program": "dft", "energy_above_hull_meV_per_atom": 0}, "notes_on_the_results": {"notes": ["By their coarse meshes of k-points, the list's energies can be several meV off.", "Spins are opposed in all of the Ce1–Ce1 pairs at 3.54 Å and in half of the Ce1–Ce2 pairs at 3.56 Å. The pairs that O or N bridges at over 140° are Ce–N–Ce at 5.04 Å (180°) and 5.07 Å (180°), all parallel; and Ce–O–Ce at 5.09 Å (180°) and 5.11 Å (180°), all parallel.", "This is the lowest state found from 26 collinear starts. The list's distances and energies, per Ce, are from rougher runs with fewer k-points, on the structure relaxed from parallel spins. With the two compared states relaxed and with the full k-points, this state lies 6.5 meV per Ce below parallel spins. The order that is lowest in the list ends 0.3 meV per Ce above this one. The list leaves out further states, from +0.8 up."]}}